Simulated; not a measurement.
{"formula": "La3Ga5SnO14", "space_group": "P321", "property": "point defect", "of": {"defect": "Si on Ga's site", "site": ["Ga", "2d", "1/3", "2/3", 0.4697]}, "method": {"name": "DD-RSH-CAM supercell at one k-point, with the atoms held where r²SCAN left them after a search in PBEsol, and corrected for its size", "program": "VASP 6.6.1, with our DFT code for the band gap and the permittivities, and pydefect 0.10.1 for the correction", "known_error": "Seventeen donors' levels were 0.19 eV from measured ones on average, but the six deeper than 0.1 eV were 0.4 off and the worst 1.7."}, "notes": ["Charges from +1 to −1 were calculated, in a supercell of 69 atoms whose images lie 9.8 Å apart. There, at one mean-value k-point, away from Γ, VASP relaxed 13 defect structures with PBEsol, and then, with r²SCAN, the best at each charge that the defect held. A relaxation stops, often at its first step in the second functional, once it is predicted to gain under 4 meV more in the first or 8 meV in the second, and that gain is counted. One that runs out of steps may have up to 50 meV left. The size correction (after Kumagai and Oba) uses a static permittivity taken as 19 to 112 by axis. In our DFT code's perturbation theory with r²SCAN a polar vibration is imaginary, at 20i cm⁻¹, so the crystal has no static permittivity of its own, and that vibration is taken as real and very soft. Of two sites it is on the one that is lowest at a charge of +1, by 0.55 eV in PBEsol. Its other charges were started only there, and on another site its levels may differ.", "VASP then ran DD-RSH-CAM on three of the defect's structures and on the perfect cell, with the atoms held. Those are the states that were stable in r²SCAN or might become so, and the hybrid hasn't tested any other charge. The valence-band top is the perfect cell's highest level, moved by r²SCAN's step from its k-point to the true top, and the gap of 6.6 eV is DD-RSH-CAM's by our DFT code. These values leave out spin–orbit coupling, which hardly changes the ground state's gap. DD-RSH-CAM's share of exact exchange falls from 100% at short range to 26% at long range, which is the inverse of the crystal's electronic permittivity, and is half way between at 0.3 Å.", "Only the nearest neighbours are listed, so longer bonds may be left out.", "The remaining notes are on the crystal's structure and ground state.", "The gap in r²SCAN is typically 20 to 30% too narrow, by our tests."], "caution": "Some of these results are doubtful; see the notes after them.", "structure": {"cell": {"a": 8.281, "c": 5.167}, "sites": [["La", "3e", 0.4279, 0, 0], ["Ga", "2d", "1/3", "2/3", 0.4697], ["Ga", "3f", 0.7558, 0, 0.5], ["Sn", "1a", 0, 0, 0], ["O", "2d", "1/3", "2/3", 0.8191], ["O", "6g", 0.0828, 0.2266, 0.7585], ["O", "6g", 0.147, 0.6886, 0.3049]], "relaxed_in": "r²SCAN", "starting_structure": "a measured one from the Crystallography Open Database"}, "values": {"host_band_gap_eV": 6.63, "stable_charges": [1, 0], "transition_levels": [{"charges": "+1/0", "above_valence_band_eV": 6.63, "below_conduction_band_eV": 0.0, "kind": "shallow donor"}]}, "ground_state": {"method": "r²SCAN", "program": "our DFT code", "energy_above_hull_meV_per_atom": 0, "magnetic_order": "none"}, "notes_on_the_results": {"notes": ["By its imaginary polar vibration the perfect crystal would distort at 0 K, and these numbers are for the undistorted form.", "As the Fermi level rises through the gap, the defect's charge goes from +1 to 0. (+1/0) is shallow: no deeper state of its electron was found, and a hydrogen-like model with a calculated band mass of 0.42 free-electron masses binds it by under 0.01 eV. No negative state was found to be stable in the gap (though the crossing (+1/−1) lies only 0.44 eV inside the conduction band).", "Counting from the valence-band top, the study from r²SCAN's energies, in HSE06's gap of 5.2 eV, has (+1/0) shallow, under 0.01 eV from the conduction-band bottom by a hydrogen-like model.", "At a charge of +1, it has 4 O at 1.61 to 1.64 Å, where Ga had 4 O at 1.81 to 1.85 Å.", "In DD-RSH-CAM some of the charge is in a band at a charge of 0, so that state is left out.", "At a charge of −1 at least one starting structure didn't settle, or rearranged the whole cell, and is left out.", "These further numbers aren't settled. A state at a charge of 0 isn't counted, since some of the charge is in a band. If it is counted, then by DD-RSH-CAM's own states, at +1, 0 and −1, (+1/0) lies 0.12 eV inside the conduction band. The energy of so spread an electron depends on the cell. At its one k-point, the perfect crystal's lowest empty level lies 0.55 eV above the conduction-band bottom, and the electron gains up to 0.48 eV by exchange with itself.", "A shallow level's depth isn't the hybrid's own, since the model takes its mass and permittivity from the study in r²SCAN. In our tests on nine oxides of Zn, Cd or main-group metals, DD-RSH-CAM's gap was always wider than the measured one, by 0.7 eV on average. So this gap may be too wide, and levels may lie nearer one edge or both than is given."]}, "run_times": {"this_property": ["Our DFT code, r²SCAN DFPT permittivity and Born charges with their ground state (23 atoms, 36 k-points, further k-points of its own for the field's response): 46 s on 4 vCPUs (AMD EPYC 9R45).", "Our DFT code, RPA@r²SCAN dielectric matrix at one q-point with its ground state (23 atoms, 2 k-points, 1,280 empty bands, 150 eV screening cutoff): 50 s on 16 vCPUs (Intel Xeon).", "Our DFT code, DD-RSH-CAM single point (23 atoms, 36 k-points): 2.9 min on 16 vCPUs (Intel Xeon).", "Our DFT code, DD-RSH-CAM's screened stand-in single point with band energies (23 atoms, 36 k-points, bands at 1 k-point): 2.0 min on 16 vCPUs (AMD EPYC).", "Our DFT code, r²SCAN single point (23 atoms, 36 k-points): 14 s on 4 vCPUs (AMD EPYC).", "Our DFT code, HSE06 single point with band energies (23 atoms, 36 k-points, bands at 1 k-point): 1.8 min on 16 vCPUs (AMD EPYC).", "Our DFT code, r²SCAN single point with band energies (23 atoms, 72 k-points, bands at 4 k-points): 20 s on 4 vCPUs (AMD EPYC).", "Our DFT code, r²SCAN DFPT Γ-point phonons, permittivity and Born charges with their ground state (23 atoms, 36 k-points, further k-points of its own for the field's response): 80 s on 16 vCPUs (AMD EPYC).", "pydefect, finite-size charge corrections, 16 runs: 2 to 5 s each on 4 vCPUs, summing to 43 s.", "Its runs, timed or not, include those on the perfect crystal, and the semilocal search for the defect's structures."]}}